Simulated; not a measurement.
{"subject": "Diffusion of one Ni adatom on Al(110)", "series": ["Adatoms on Al(110), in which the adatom changes", "Ni adatoms on metals' fcc (110) faces, in which the substrate's metal changes"], "substrate": "The cell has Al₈₄ and one adatom, in 11.28 × 11.97 Å at 90°, and is 24.0 Å high. It was cut from the fcc crystal (a = 3.990 Å in r²SCAN+rVV10), with close-packed rows along x, and its lowest 36 atoms are held. The clean slab was relaxed in each semilocal method, also from one random shake, which found nothing lower by over 0.02 eV. No other reconstruction was tried, whatever the real face does.", "method": {"r²SCAN+rVV10": "Plane-wave PAW in the DFT code, with a cutoff of 510 eV (the middle of a smooth one), 3 × 3 k-points centred on Γ, Gaussian smearing of 0.15 eV extrapolated to zero, and a dipole correction. Sites and saddles were run without spin, unless a test of each found a lower magnetic state. Each site and saddle is converged to 0.03 eV/Å on DFT's own forces, and each saddle's DFT curvature along its path is negative or nearly zero, unless a doubt says otherwise. Forces had an SCF tolerance of 1e-6 eV an atom, which is looser than the default. Each energy had the default, and the program's search for lower electronic states.", "PBEsol": "Converged in the same way at its own lattice constant (+0.6%), with a cutoff of 420 eV. Its points began at r²SCAN+rVV10's, and it had no search of its own for other sites or paths.", "RPBE": "Converged in the same way at its own lattice constant (+1.9%), with a cutoff of 420 eV. Its points began at r²SCAN+rVV10's, and it had no search of its own for other sites or paths.", "search": "The learned potential PET-OMat-S v1.0.0 and then PET-MAD-S v1.6.0, corrected to this case's 22 r²SCAN+rVV10 points, proposed the structures. From 7 unlike places it found 2 sites and traced 2 paths between sites, and 2 exchanges with one surface atom, of which DFT followed the lowest if it came within about 0.6 eV of the hops. Every energy here is DFT's, but which sites a saddle joins, and the stability of each point in other directions, rest on that corrected potential.", "left_out": "The energies have no zero-point or thermal part, and no spin–orbit coupling. The cell is neutral, and the surface has no defects but those named."}, "known_errors": ["Against 87 measured barriers on flat faces, mostly of metals, r²SCAN+rVV10's median error is 26% (0.08 eV), more often too high than too low, which misses our mark of 20%. Between cases that share an adatom or a substrate and differ by over 0.1 eV, it has the right order in 169 of 186 pairs, with a mean error of 47% of the mean difference. The measurements have errors too, and those of different laboratories sometimes differ severalfold. On the 67 that all three have, the median errors are 25% in r²SCAN+rVV10, 26% in PBEsol and 19% in RPBE.", "Against 26 measured adsorption energies of metal atoms, nearly all on metals, r²SCAN+rVV10's median error is 26% (0.53 eV; always guessing the measured median gives 15%), and it binds too strongly in 21. That misses our mark of 10%.", "A harder search from other starts, begun on another potential, was made for 24 random cases of this sort. It changed none of 31 barriers by over 0.03 eV, and 2 more had a value in only one of the searches. Rearranged structures are only met by chance, and it met one over 0.1 eV below the usual search's lowest in 1 of those cases. In one its lowest site was 1.6 eV (20%) higher.", "In 15 random cases on flat metals, two more layers with a finer k-mesh and more vacuum changed barriers by a mean of 0.01 eV (2% of their mean size) and at most 0.03 eV, and adsorption energies by a mean of 0.04 eV (1% or less of their mean size) and at most 0.14 eV. In 1 case the larger cell gave no barrier. In one more the two cells' lowest sites were unlike structures, 2.8 eV apart.", "In 11 random cases on flat metals, a wider cell changed barriers by a mean of 0.01 eV (3% of their mean size) and at most 0.07 eV, and adsorption energies by a mean of 0.04 eV (1% of their mean size) and at most 0.11 eV. In one more the two cells' lowest sites were unlike structures, 1.1 eV apart."], "meanings": "An adsorption energy is from the clean slab and the free atom, and is negative where the atom binds. A barrier for hopping is the highest saddle on the lowest route that was found from the adatom's lowest site to a copy of it, less that site's energy. A structure counts as rearranged, and not as a site, if an atom of the slab has left its place, or if the adatom lies over 2 Å below where it would touch the slab from above (by covalent radii). In an exchange the adatom takes a surface atom's place, and that atom becomes the adatom. Its barrier also counts from the lowest site.", "doubts": ["Some of these results are doubtful; see the notes after them."], "energies_eV": {"barrier for hopping, in the easiest direction": {"r²SCAN+rVV10": 0.695, "PBEsol": 0.641, "RPBE": 0.62}, "barrier for hopping, in any other direction": {"r²SCAN+rVV10": 1.568, "PBEsol": 1.454, "RPBE": 1.249}, "barrier for exchange with a surface atom": {"r²SCAN+rVV10": 0.532, "PBEsol": 0.444, "RPBE": 0.47}, "adsorption energy": {"r²SCAN+rVV10": -5.167, "PBEsol": -5.904, "RPBE": -4.732}, "adsorption energy in the rearranged structure": {"r²SCAN+rVV10": -5.507}}, "agreement_between_methods": ["The barrier for hopping spans 0.075 eV among these 3 methods, or 12% of their mean size.", "The adsorption energy spans 1.172 eV among these 3 methods, or 22% of their mean size.", "Of the easiest hop and exchange, exchange is lower in r²SCAN+rVV10, PBEsol and RPBE.", "They agree on the sign of each energy that more than one of them gives."], "rates_per_second": {"about": "At 25, 100, 250 and 400 °C, for crossing one copy of that saddle from the site that its barrier counts from, by transition-state theory with no tunnelling or recrossing. Every method takes r²SCAN+rVV10's prefactors, which treat the adatom alone, on a held slab, as a quantum harmonic oscillator. The prefactors haven't been checked against measurements, and an error of 0.1 eV in a barrier changes a rate 49-fold at 25 °C and 5.6-fold at 400 °C.", "hopping, in the easiest direction": {"prefactor": "4.3e12, 4.3e12, 4.3e12, 4.3e12 (from vibrations of 4.6, 5.4 and 6.0 THz at the site, and 5.4 and 6.4 THz across the saddle)", "r²SCAN+rVV10": "7.7e0, 1.8e3, 8.6e5, 2.7e7", "PBEsol": "6.3e1, 9.5e3, 2.9e6, 6.8e7", "RPBE": "1.4e2, 1.8e4, 4.6e6, 9.8e7", "fastest_over_slowest": "19, 10, 5.3, 3.6"}, "hopping, in any other direction": {"prefactor": "3.4e12, 3.4e12, 3.4e12, 3.4e12 (from vibrations of 4.6, 5.4 and 6.0 THz at the site, and 5.6 and 7.8 THz across the saddle)", "r²SCAN+rVV10": "1.1e-14, 2.2e-9, 2.6e-3, 6.2e0", "PBEsol": "8.9e-13, 7.8e-8, 3.3e-2, 4.4e1", "RPBE": "2.6e-9, 4.6e-5, 3.1e0, 1.5e3", "fastest_over_slowest": "2.5e5, 2.0e4, 1.2e3, 2.4e2"}, "exchange with a surface atom": {"prefactor": "4.3e12, 4.3e12, 4.3e12, 4.3e12 (assumed to be that for hopping in the easiest direction, so these rates may be tenfold off or more)", "r²SCAN+rVV10": "4.4e3, 2.8e5, 3.2e7, 4.4e8", "PBEsol": "1.4e5, 4.3e6, 2.3e8, 2.0e9", "RPBE": "4.9e4, 1.9e6, 1.3e8, 1.3e9", "fastest_over_slowest": "31, 15, 7, 4.6"}}, "routes_in_r²SCAN+rVV10": {"barrier for hopping, in the easiest direction": "The route runs along the close-packed rows. On the corrected potential the route has 1 move, of 2.8 Å, and advances by (-2.8, 0.0) Å.", "barrier for hopping, in any other direction": "The route runs across the close-packed rows. On the corrected potential the route has 1 move, of 4.0 Å, and advances by (0.0, 4.0) Å.", "barrier for exchange with a surface atom": "On the corrected potential the Al atom that is pushed out ends 4.4 Å from where the adatom was, across the close-packed rows."}, "sites_and_saddles_in_r²SCAN+rVV10": {"lowest site": {"place": "a hollow of the trough", "nearest_neighbours_A": "1 Al at 2.27, 4 Al at 2.41", "height_over_the_clean_slab's_outermost_atom_A": 0.75, "most_displaced_atom_of_the_slab": "Al, by 0.24 Å", "adatom's_Bader_charge_e": -2.39, "adatom's_Hirshfeld_moment_muB": 0.0, "change_in_the_work_function_eV": 0.08, "atoms_around_the_adatom_A": "Ni 0.00 0.00 0.00; Al 0.00 0.00 -2.27; Al 1.44 -1.81 -0.65; Al -1.45 1.81 -0.65; Al -1.45 -1.81 -0.65; Al 1.44 1.81 -0.65; Al 2.88 0.00 -2.16; Al -2.88 0.00 -2.16"}, "saddle of the hop in the easiest direction": {"energy_over_the_lowest_site_eV": 0.695, "place": "a long bridge, in the trough", "nearest_neighbours_A": "2 Al at 2.29, 2 Al at 2.32", "height_over_the_clean_slab's_outermost_atom_A": 0.53, "most_displaced_atom_of_the_slab": "Al, by 0.25 Å", "adatom's_Bader_charge_e": -2.16, "adatom's_Hirshfeld_moment_muB": 0.0, "change_in_the_work_function_eV": 0.03, "adatom's_rough_share_of_the_motion_along_the_path": 0.68, "atoms_around_the_adatom_A": "Ni 0.00 0.00 0.00; Al 0.00 -2.24 -0.48; Al 0.00 2.24 -0.48; Al 1.43 0.00 -1.83; Al -1.43 0.00 -1.83; Al -2.83 -2.01 -0.52; Al 2.83 -2.01 -0.52; Al 2.83 2.01 -0.52; Al -2.83 2.01 -0.52; Al 0.00 -2.03 -3.31; Al 0.00 2.03 -3.31"}, "saddle of the hop in another direction": {"energy_over_the_lowest_site_eV": 1.568, "nearest_neighbours_A": "2 Al at 2.19, 1 Al at 2.38, 1 Al at 2.42", "height_over_the_clean_slab's_outermost_atom_A": 1.16, "most_displaced_atom_of_the_slab": "Al, by 1.06 Å, with its neighbours 1 Ni at 2.42, 2 Al at 2.68, 2 Al at 2.80 Å", "adatom's_Hirshfeld_moment_muB": 0.0, "change_in_the_work_function_eV": 0.06, "adatom's_rough_share_of_the_motion_along_the_path": 0.51, "atoms_around_the_adatom_A": "Ni 0.00 0.00 0.00; Al -2.01 -0.27 -0.83; Al 2.01 -0.27 -0.83; Al 0.00 1.34 -1.97; Al 0.00 -1.90 -1.50; Al 1.43 3.56 -1.16; Al -1.43 3.56 -1.16; Al 1.38 -0.40 -3.78; Al -1.38 -0.40 -3.78; Al -2.87 1.64 -2.53; Al 2.87 1.64 -2.54"}, "saddle of the exchange": {"energy_over_the_lowest_site_eV": 0.532, "nearest_neighbours_A": "1 Al at 2.25, 1 Al at 2.34, 1 Al at 2.38, 1 Al at 2.45, 1 Al at 2.51", "height_over_the_clean_slab's_outermost_atom_A": 0.17, "most_displaced_atom_of_the_slab": "Al, by 0.99 Å, with its neighbours 1 Ni at 2.34, 1 Al at 2.64, 1 Al at 2.73 Å", "adatom's_Bader_charge_e": -2.37, "adatom's_Hirshfeld_moment_muB": 0.0, "change_in_the_work_function_eV": 0.1, "adatom's_rough_share_of_the_motion_along_the_path": 0.42, "atoms_around_the_adatom_A": "Ni 0.00 0.00 0.00; Al 1.18 0.72 -1.77; Al -0.55 -2.26 0.29; Al -1.84 0.54 -1.40; Al -0.34 2.43 -0.12; Al 2.15 -1.26 -0.21; Al -0.37 -1.41 -2.73; Al 2.49 2.55 -0.17; Al -3.23 -1.52 -0.13; Al 1.08 -3.45 -1.56; Al -0.39 2.65 -2.96; Al 2.46 -1.42 -2.99; Al -3.24 2.60 -0.14"}, "end of the exchange": {"nearest_neighbours_A": "1 Al at 2.39, 1 Al at 2.47, 1 Al at 2.49, 1 Al at 2.52, 1 Al at 2.54, 1 Al at 2.55, 1 Al at 2.72, 1 Al at 2.75", "height_over_the_clean_slab's_outermost_atom_A": -0.45, "most_displaced_atom_of_the_slab": "Al, by 2.32 Å, with its neighbours 1 Ni at 2.49, 1 Al at 2.64, 1 Al at 2.70, 1 Al at 2.71, 1 Al at 2.92 Å", "place": "in the place of the atom that it pushed out", "adatom's_Bader_charge_e": -2.39, "adatom's_Hirshfeld_moment_muB": 0.0, "change_in_the_work_function_eV": 0.14, "atoms_around_the_adatom_A": "Ni 0.00 0.00 0.00; Al 0.04 0.10 -2.39; Al 1.38 -1.90 -0.78; Al -0.84 -1.71 1.61; Al -1.36 1.99 -0.73; Al -1.36 -1.88 -1.03; Al 1.37 2.01 -0.76; Al -2.67 -0.04 0.51; Al 2.71 0.05 0.46; Al -2.81 0.11 -2.35; Al 2.86 0.09 -2.34; Al 0.09 -3.95 0.58; Al 0.03 4.10 0.47"}, "other site 1": {"energy_over_the_lowest_site_eV": 1.564, "nearest_neighbours_A": "2 Al at 2.19, 2 Al at 2.39", "height_over_the_clean_slab's_outermost_atom_A": 1.24, "most_displaced_atom_of_the_slab": "Al, by 0.86 Å", "adatom's_Hirshfeld_moment_muB": 0.0, "change_in_the_work_function_eV": 0.05, "atoms_around_the_adatom_A": "Ni 0.00 0.00 0.00; Al 2.01 0.00 -0.87; Al -2.01 -0.01 -0.87; Al 0.00 -1.62 -1.76; Al 0.00 1.61 -1.77; Al 1.37 -0.01 -3.84; Al -1.37 -0.01 -3.84"}}, "clean_surface": {"work_function_eV": {"r²SCAN+rVV10": 4.03, "PBEsol": 4.01, "RPBE": 3.91}}, "free_atom": {"moment_muB": {"r²SCAN+rVV10": 2.0, "PBEsol": 2.0, "RPBE": 2.0}}, "notes_on_the_results": {"doubts": ["The search met a structure in which the atom has gone beneath the surface, or displaced or reacted with its atoms, and which is 0.34 eV lower in r²SCAN+rVV10. So any barriers are those of a metastable adatom. In r²SCAN+rVV10 that structure is the exchange's end."]}, "run_times": ["r²SCAN+rVV10 relaxation of a bulk metal in the DFT code (1 atoms): 7 s on 8 vCPUs (AMD EPYC).", "r²SCAN+rVV10 relaxation of a clean slab (84 atoms): 137 s on 16 vCPUs (AMD EPYC).", "search for sites and paths on the learned potential PET-OMat-S v1.0.0 (85 atoms): 467 s on 8 vCPUs (Intel Xeon).", "r²SCAN+rVV10 single points that steer the search in the DFT code, 6 runs (85 atoms): 14 to 20 s each on one H100.", "search for sites and paths on the learned potential PET-MAD-S v1.6.0, corrected to the DFT points so far, 3 runs (85 atoms): 327 to 353 s each on 8 vCPUs (Intel Xeon).", "r²SCAN+rVV10 points that settle a minimum, and its search for lower states, in the DFT code, 3 runs (85 atoms): 30 to 37 s each on one H100.", "r²SCAN+rVV10 points that settle a saddle, and its search for lower states, in the DFT code, 3 runs (85 atoms): 36 to 42 s each on one H100.", "r²SCAN+rVV10 single point of a clean slab, with the search for lower states, in the DFT code (84 atoms): 254 s on 16 vCPUs (Intel Xeon 6975P-C).", "r²SCAN+rVV10 states of a free atom in the DFT code (1 atoms): 150 s on 8 vCPUs (AMD EPYC).", "r²SCAN+rVV10 single points for the adatom's vibrations in the DFT code, 3 runs (85 atoms): 18 to 24 s each on one H100.", "PBEsol relaxation of a bulk metal in the DFT code (1 atoms): 5 s on 8 vCPUs (AMD EPYC).", "PBEsol relaxation of a clean slab, 2 runs (84 atoms): 12 to 55 s each on 16 vCPUs (AMD EPYC).", "PBEsol single point of a clean slab, with the search for lower states, in the DFT code (84 atoms): 99 s on 16 vCPUs (AMD EPYC).", "PBEsol states of a free atom in the DFT code (1 atoms): 58 s on 8 vCPUs (AMD EPYC).", "PBEsol points that settle a minimum, and its search for lower states, in the DFT code (85 atoms): 22 s on one H100.", "PBEsol points that settle a saddle, and its search for lower states, in the DFT code, 3 runs (85 atoms): 27 to 44 s each on one H100.", "RPBE relaxation of a bulk metal in the DFT code (1 atoms): 6 s on 8 vCPUs (AMD EPYC).", "RPBE relaxation of a clean slab, 2 runs (84 atoms): 13 to 66 s each on 16 vCPUs (AMD EPYC).", "RPBE single point of a clean slab, with the search for lower states, in the DFT code (84 atoms): 122 s on 16 vCPUs (AMD EPYC).", "RPBE states of a free atom in the DFT code (1 atoms): 18 s on 8 vCPUs (AMD EPYC).", "RPBE points that settle a minimum, and its search for lower states, in the DFT code (85 atoms): 27 s on one H100.", "RPBE points that settle a saddle, and its search for lower states, in the DFT code, 3 runs (85 atoms): 28 to 34 s each on one H100."]}